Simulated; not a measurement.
{"formula": "MgZrCoIr", "space_group": "F-43m", "property": "magnetic moments under pressure", "method": {"name": "r²SCAN, from cells of slightly less and more volume with the shape and atoms relaxed, at 0 K", "program": "dft", "known_error": "In our tests of r²SCAN on three strongly magnetic metals, the net moment's fall with pressure was within 12% of the measured one in two of them, but three times too small in YFe₂, and in 29 crystals whose d ln m/d ln V was 1 or more, another meta-GGA found no magnetic order in half, and typically differed by a factor of two in the rest."}, "notes": ["The values leave out spin–orbit coupling.", "The remaining notes are on the crystal's structure and ground state.", "r²SCAN puts the magnetic metals Cr, Fe and Co too low in energy beside many of their compounds, so one that has been made can seem unstable, most of all where that element is among its competing phases.", "r²SCAN can give a metal moments that are too large, or that the real one lacks, and can choose the wrong order."], "caution": "The crystal's structure or ground state is in some doubt; see the notes after the results.", "structure": {"cell": {"a": 6.319}, "sites": [["Mg", "4a", 0, 0, 0], ["Zr", "4b", 0.5, 0.5, 0.5], ["Co", "4c", 0.25, 0.25, 0.25], ["Ir", "4d", 0.75, 0.75, 0.75]], "relaxed_in": "r²SCAN", "starting_structure": "a calculated one from the Alexandria database"}, "values": {"log_moment_slope_with_log_volume": 1.86, "hydrostatic_bulk_modulus_GPa": 146}, "ground_state": {"method": "r²SCAN", "program": "dft", "energy_above_hull_meV_per_atom": 21, "magnetic_order": "antiferromagnetic"}, "notes_on_the_results": {"notes": ["With 2% less and more volume (steps of 0.02 in ln V), and the shape and atoms relaxed, in the same magnetic order, the pressure changes by +3.05 and −2.79 GPa, which is a bulk modulus of 146 GPa.", "The integral of the spin density's size, which is 0.52 μB per atom, changes by −3.82% when squeezed and by +3.62% when stretched, so d ln m/d ln V is 1.86.", "The remaining notes are on the crystal's structure and ground state.", "In its magnetic order, a distortion strains the crystal by up to 0.6%, which is averaged out in the structure that is given."]}, "run_times": {"this_property": ["r²SCAN relaxation in a fixed cell, 5 runs (8 atoms, 720 k-points, spin-polarised, 1 step): 19 to 22 s each on 16 vCPUs (AMD EPYC), summing to 1.7 min."]}}